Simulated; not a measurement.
{"formula": "YAl2", "space_group": "Fd-3m", "property": "relaxed structure and ground state", "method": {"name": "LDA", "program": "dft", "in_general": "The crystal is relaxed with density functional theory in a plane-wave PAW code, using LDA, the local density approximation, with spin. DFT starts from a learned potential's guess (PET-MAD or PET-OMat) where that lies near the starting structure, and from the starting structure too where the guess goes far. A few collinear magnetic orders are tried wherever a moment survives, and the relaxation keeps the starting symmetry unless such an order lowers it. All this is at 0 K, for perfectly ordered crystals, without zero-point energy, spin–orbit coupling, a Hubbard U or long-range dispersion forces.", "caveats": ["Its PAW files were made for PBE, and in tests two programs' LDA formation energies typically differed by 0.01 eV per atom, and by 0.02 in oxides."]}, "structure": {"origin_choice": 2, "cell": {"a": 7.736}, "sites": [["Y", "8a", 0.125, 0.125, 0.125], ["Al", "16d", 0.5, 0.5, 0.5]], "relaxed_in": "LDA", "starting_structure": "a calculated one from the Materials Project", "before_relaxation": {"space_group": "Fd-3m", "origin_choice": 2, "cell": {"a": 7.849}, "sites": [["Y", "8a", 0.125, 0.125, 0.125], ["Al", "16d", 0.5, 0.5, 0.5]]}}, "values": {"volume_Å3_per_atom": 19.29, "density_g_per_cm3": 4.1, "formation_energy_eV_per_atom": -0.564, "band_gap_eV": 0.0, "magnetic_order": "none"}, "notes_on_the_results": {"notes": ["Relaxed YAl₂: space group Fd-3m, 6 atoms in the primitive cell, 19.29 Å³ per atom, 4.10 g/cm³", "Neighbours: Y has 12 Al at 3.21 Å and 4 Y at 3.35 Å. Al has 6 Al at 2.74 Å and 6 Y at 3.21 Å [icosahedron].", "Formation energy: −0.564 eV per atom, from hcp Y (space group P6_3/mmc) and fcc Al (space group Fm-3m).", "Magnetism: no moments. No lower state came from starting with parallel or opposed spins.", "Band gap (LDA): none, so it is a metal. The density of states at the Fermi level, averaged over about 0.1 eV, is 0.73 per eV per atom."]}, "run_times": {"this_calculation": ["LDA single point, 12 runs: from 4 s (6 atoms, 8×8×8 k-mesh, light settings) to 61 s (12 atoms, 216 k-points, spin-polarised, light settings) on 4 vCPUs (Intel Xeon), summing to 2.6 min.", "LDA relaxation (6 atoms, 7×7×7 k-mesh, 4 steps): 7 s on 4 vCPUs (Intel Xeon).", "LDA single point with band energies (6 atoms, 7×7×7 k-mesh, bands at 72 k-points): 6 s on 4 vCPUs (Intel Xeon).", "Together these used 11 vCPU-minutes."]}}